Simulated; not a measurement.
{"formula": "Ag2ZnGeSe4", "space_group": "I-4", "property": "refractive index and optical absorption", "method": {"name": "r²SCAN by independent particles, moved to HSE06's gap, without excitons, local fields, phonons or spin–orbit coupling", "program": "dft", "known_error": "In our tests on 54 crystals with direct gaps over 1.2 eV, it missed the refractive index measured below the gap by 3% on average, while Abbe numbers were about a quarter too high, and absorption near the edge was often only half the measured."}, "notes": ["The onsets share the error of HSE06's gap. In our tests on 80 compounds of Cu or Ag, HSE06 missed the measured gap by 0.35 eV on average, and was usually too narrow.", "The remaining notes are on the crystal's structure and ground state.", "r²SCAN puts Cu's and Ag's filled d levels too high, so such a compound's gap is typically 0.6 to 1.1 eV too narrow, and can close."], "caution": "Some of these results are doubtful; see the notes after them.", "structure": {"cell": {"a": 6.007, "c": 11.011}, "sites": [["Ag", "2a", 0, 0, 0], ["Ag", "2c", 0, 0.5, 0.25], ["Zn", "2b", 0, 0, 0.5], ["Ge", "2d", 0, 0.5, 0.75], ["Se", "8g", 0.2171, 0.2576, 0.6261]], "relaxed_in": "r²SCAN", "starting_structure": "a guess, made by putting other elements into another crystal's structure, and relaxing or resizing it with learned potentials"}, "values": {"refractive_index_at_long_wavelengths": 2.76, "electronic_permittivity": 7.64, "refractive_index_at_589_nm": 3.13, "refractive_index_at_589_nm_by_polarisation": {"across c": 3.16, "along c": 3.06}, "birefringence_at_long_wavelengths": 0.023, "birefringence_at_589_nm": 0.109, "abbe_number": null, "onset_of_direct_absorption_at_1_per_μm_eV": 1.39, "onset_above_band_gap_eV": 0.13, "onset_of_direct_absorption_at_10_per_μm_eV": 2.35, "direct_absorption_at_589_nm_per_μm": 6.7, "efficiency_of_an_ideal_solar_cell_0.5_μm_thick_by_direct_absorption_percent": 29.6}, "ground_state": {"method": "r²SCAN", "program": "dft", "energy_above_hull_meV_per_atom": 0, "magnetic_order": "none"}, "notes_on_the_results": {"notes": ["Every transition is moved up by 0.58 eV, which makes the least direct gap 1.26 eV, as in HSE06. That is also its band gap.", "The transition across r²SCAN's least direct gap, at Γ, is allowed: its Kane energy 2|p|²/m is 2.4 eV, as a mean over polarisations (0.00 across c and 7.3 along c).", "Some polarisation reaches 1 per μm at 1.28 eV, and at 1.50 eV all of them do, a spread of 0.22 eV. By axis, it is first reached at 1.50 eV across c and 1.28 eV along c.", "Up to 8 eV, the mean ε₂, smoothed, has peaks of 7.4 at 2.7 eV, 7.2 at 4.2 eV, 8.1 at 5.3 eV and 8.0 at 6.8 eV.", "Light of 589 nm lies above the direct gap, so the index there is the real part of a complex one, which we haven't tested and which can change fast with the wavelength. The mean index rises by 0.4843 from 656 to 486 nm, for an Abbe number of 4.4, which doesn't count, since the crystal absorbs at or near those wavelengths.", "Sunlight (AM1.5G) offers 37.2 mA/cm² above the band gap of 1.26 eV, of which a film 500 nm thick on a mirror, with no reflection at its front, absorbs 33.5. With only the radiative loss of a perfect absorber with that gap, a film's efficiency would be 29.6%."]}, "run_times": {"this_property": ["HSE06 single point with band energies (8 atoms, 75 k-points, bands at 2 k-points): 48 s on 16 vCPUs (AMD EPYC).", "r²SCAN single point with independent-particle optics, 2 runs (8 atoms, 200 k-points): 23 s (1 k-point for the optics, 13 empty bands) and 7.4 min (37 empty bands) on 4 vCPUs (AMD EPYC).", "Together these used 44 vCPU-minutes."]}}